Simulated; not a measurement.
{"formula": "SrWON2", "space_group": "P1", "property": "band gap under pressure", "method": {"name": "r²SCAN, from cells of slightly less and more volume with the shape and atoms relaxed, at 0 K", "program": "dft", "known_error": "In our tests of r²SCAN on nine mostly stiff crystals without moments, the gap's dE/d ln V was on average 1.0 eV from the measured one and its dE/dP 7 meV per GPa, though a soft crystal's error per GPa can be many times that."}, "notes": ["The slopes leave out spin–orbit coupling, which can change them."], "caution": "Some of these results are doubtful; see the notes after them.", "values": {"gap_slope_with_pressure_meV_per_GPa": null, "gap_slope_with_log_volume_eV": null, "least_direct_gap_slope_with_log_volume_eV": null, "hydrostatic_bulk_modulus_GPa": 146}, "structure": {"cell": {"a": 5.613, "b": 5.664, "c": 9.802, "alpha": 74.53, "beta": 73.71, "gamma": 60.72}, "sites": [["Sr", "1a", 0, 0, 0], ["Sr", "1a", 0.2345, 0.2729, 0.2445], ["Sr", "1a", 0.4874, 0.5349, 0.4836], ["Sr", "1a", 0.7432, 0.7678, 0.7451], ["W", "1a", 0.1028, 0.1576, 0.6115], ["W", "1a", 0.386, 0.3946, 0.8575], ["W", "1a", 0.6352, 0.6164, 0.1075], ["W", "1a", 0.8409, 0.9211, 0.3731], ["O", "1a", 0.2469, 0.7507, 0.2658], ["O", "1a", 0.2693, 0.1867, 0.7797], ["O", "1a", 0.4949, 0.0039, 0.036], ["O", "1a", 0.773, 0.7159, 0.2675], ["N", "1a", 0.0091, 0.5044, 0.5214], ["N", "1a", 0.2609, 0.7146, 0.7431], ["N", "1a", 0.4762, 0.5272, 0.0013], ["N", "1a", 0.5114, 1.0057, 0.5053], ["N", "1a", 0.7396, 0.2472, 0.2466], ["N", "1a", 0.7596, 0.2258, 0.7665], ["N", "1a", 0.9836, 0.507, 1.0007], ["N", "1a", 0.9972, 0.029, 0.4967]], "relaxed_in": "r²SCAN", "starting_structure": "a calculated one from the Open Quantum Materials Database"}, "ground_state": {"method": "r²SCAN", "program": "dft", "energy_above_hull_meV_per_atom": 0, "band_gap_eV": 0.87, "band_gap_with_spin_orbit_eV": 0.85, "magnetic_order": "none"}, "notes_on_the_results": {"notes": ["With 2% less and more volume (steps of 0.02 in ln V), and the shape and atoms relaxed, the pressure changes by +3.18 and −2.66 GPa, which is a bulk modulus of 146 GPa. Each 1% of volume changes a by 0.21%, b by 0.36% and c by 0.34%, and the angles too.", "The r²SCAN gap changes by −86 meV when squeezed and by +107 meV when stretched. Those make no single slope. The squeezed side alone gives a dE/d ln V of 4.29 eV and the stretched side 5.34, and neither counts as a result.", "The least direct gap changes by −86 meV when squeezed and by +107 meV when stretched. Those make no single slope. The squeezed side alone gives a dE/d ln V of 4.29 eV and the stretched side 5.34, and neither counts as a result.", "The remaining notes are on the crystal's structure and ground state.", "At its size, the gap in r²SCAN is typically 20 to 40% too narrow, by our tests, and can be under half the real one."]}, "run_times": {"this_property": ["r²SCAN relaxation in a fixed cell, 9 runs (20 atoms, 168 k-points): from 45 s (5 steps) to 1.8 min (7 steps) on 16 vCPUs (AMD EPYC), summing to 12 min.", "r²SCAN single point with band energies, 3 runs (20 atoms, bands at 94 k-points): from 26 s (96 k-points) to 34 s (108 k-points) on 16 vCPUs (AMD EPYC), summing to 88 s.", "Together these used 3.6 vCPU-hours."]}}